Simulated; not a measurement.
{"formula": "RaYCuFeO5", "space_group": "P4mm", "property": "magnetic ground state among collinear orders", "method": {"name": "r²SCAN+U (U = 3 eV on Cu and 2.5 eV on Fe)", "program": "dft", "known_error": "On oxides and halides with a U in our tests, it told rightly whether a magnet has a net moment or is an antiferromagnet in 158 of 184, missed measured ordered moments by 0.3 μB on average, and gave an order to 10 of 11 that really have none."}, "notes": ["The moments are spins alone, and a site's is that within a sphere whose radius is about 0.4 of its atom's shortest bond.", "A label such as O1 counts that element's sites, in the structure's order.", "The values with spin–orbit coupling rest on a further run, with no atom moved and the spins started along c. All the others leave it out.", "One compound that might be among its lowest competing phases, Ra₁₄Y₇Cu₂₀O₄₂ (structure by analogy, space group P1, with 83 atoms in its primitive cell), went uncalculated, so the energy above the hull may be too low.", "Nearly all the compounds of Ra from which the hull is built are copies of like elements' compounds, so a missing competing phase is likelier than usual.", "In our tests on ten oxides and oxychlorides of divalent Cu, the gap in r²SCAN with a U missed measured ones by 0.4 eV on average, and was from 1.0 too narrow to 0.4 too wide.", "Where Cu is beyond divalent, the gap and the moments can be false: r²SCAN with a U gave both to LaCuO₃, whose films are paramagnetic metals (Wang et al., arXiv:2504.07369, 2025)."], "caution": "Some of these results are doubtful; see the notes after them.", "structure": {"cell": {"a": 3.884, "c": 7.931}, "sites": [["Ra", "1a", 0, 0, 0], ["Y", "1a", 0, 0, 0.4708], ["Cu", "1b", 0.5, 0.5, 0.266], ["Fe", "1b", 0.5, 0.5, 0.7089], ["O", "1b", 0.5, 0.5, 0.942], ["O", "2c", 0.5, 0, 0.2885], ["O", "2c", 0.5, 0, 0.6433]], "relaxed_in": "r²SCAN+U (U = 3 eV on Cu and 2.5 eV on Fe)", "starting_structure": "a guess, made by putting other elements into another crystal's structure, with its cell estimated from like compounds, by learned potentials and a fit to DFT's volumes"}, "values": {"magnetic_order": "antiferromagnetic", "kind_of_order_is_decided_in_this_method": true, "net_moment_μB_per_formula_unit": 0.0, "site_moments_μB": {"Cu": [0.58, -0.58], "Fe": [3.71, -3.71], "O1": [0.22, -0.22]}, "with_spin_orbit": {"sizes_of_spin_moments_μB": {"Cu": 0.58, "Fe": 3.71, "O": {"from": 0.0, "to": 0.22}}}, "without_it_on_the_same_k_points": {"sizes_of_spin_moments_μB": {"Cu": 0.58, "Fe": 3.71, "O": {"from": 0.0, "to": 0.22}}}, "list_of_orders": [{"order": "the ground state's order (spins opposed in all of the Cu–Fe pairs at 3.53 Å, all of the Cu–Cu pairs at 3.89 Å, all of the Fe–Fe pairs at 3.89 Å and none of the Cu–Fe pairs at 4.43 Å)", "energy_meV_per_magnetic_atom": -175}, {"order": "spins opposed in none of the Cu–Fe pairs at 3.53 Å, all of the Cu–Cu pairs at 3.89 Å, all of the Fe–Fe pairs at 3.89 Å and none of the Cu–Fe pairs at 4.43 Å", "energy_meV_per_magnetic_atom": -172}, {"order": "spins opposed in all of the Cu–Fe pairs at 3.53 Å, all of the Cu–Cu pairs at 3.89 Å, all of the Fe–Fe pairs at 3.89 Å and all of the Cu–Fe pairs at 4.43 Å", "energy_meV_per_magnetic_atom": -171}, {"order": "Cu opposed to Fe (spins opposed in all of the Cu–Fe pairs at 3.53 Å, none of the Cu–Cu pairs at 3.89 Å, none of the Fe–Fe pairs at 3.89 Å and all of the Cu–Fe pairs at 4.43 Å) (0.3 μB on Cu)", "energy_meV_per_magnetic_atom": -1.2}, {"order": "parallel spins (0.4 μB on Cu)", "energy_meV_per_magnetic_atom": 0}]}, "ground_state": {"method": "r²SCAN+U", "program": "dft", "energy_above_hull_meV_per_atom": 0}, "notes_on_the_results": {"notes": ["By their coarse meshes of k-points, the list's energies can be several meV off.", "Spins are opposed in all of the Cu–Fe pairs at 3.51 Å and in all of the Cu–Cu pairs at 3.88 Å. The spins form (111) layers 1.1 to 1.4 Å apart, two up and two down. The pairs that O bridges at over 140° are Cu–O–Cu at 3.88 Å (169°), all opposed; Fe–O–Fe at 3.88 Å (150°), all opposed; and Cu–O–Fe at 4.42 Å (180°), all parallel.", "This is the lowest state found from 15 collinear starts. The list's distances and energies, per Cu or Fe atom, are from rougher runs with fewer k-points, on the structure relaxed from parallel spins. With the two compared states relaxed and with the full k-points, this state lies 174 meV per Cu or Fe atom below parallel spins. The list leaves out further states, from −170 up. In the list, the states at −1.2 and 0 are metals.", "The electrons with a U may settle in several states, and this is the lowest that a search found in this cell."]}}